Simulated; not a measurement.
{"formula": "Ba2InSbTe5", "space_group": "Pnma", "property": "refractive index and optical absorption", "method": {"name": "r²SCAN+rVV10 by independent particles, moved to HSE06's gap, without excitons, local fields, phonons or spin–orbit coupling", "program": "dft", "known_error": "In our tests on 54 crystals with direct gaps over 1.2 eV, it missed the refractive index measured below the gap by 3% on average, while Abbe numbers were about a quarter too high, and absorption near the edge was often only half the measured."}, "notes": ["If p, d or f levels of Sb and Te form a band edge, spin–orbit coupling mixes them, which can brighten a weak or forbidden transition, though not one that parity forbids, and can shrink the spread between polarisations.", "The onsets share the error of HSE06's gap. In our tests on 150 semiconductors to which it gave 1 to 4 eV, HSE06 missed the measured gap by 0.3 eV on average, and was up to about 1 eV too narrow in ionic ones.", "The remaining notes are on the crystal's structure and ground state.", "Without spin–orbit coupling, a narrow gap in r²SCAN+rVV10 of a compound of Sb, Te, Hg or Tl can be too wide as well as too narrow."], "caution": "Some of these results are doubtful; see the notes after them.", "values": {"refractive_index_at_long_wavelengths": 3.22, "electronic_permittivity": 10.4, "refractive_index_at_589_nm": 3.88, "refractive_index_at_589_nm_by_polarisation": {"along a": 3.85, "along b": 4.35, "along c": 3.51}, "birefringence_at_long_wavelengths": 0.439, "birefringence_at_589_nm": 0.842, "abbe_number": null, "onset_of_direct_absorption_at_1_per_μm_eV": 1.57, "onset_above_band_gap_eV": 0.34, "onset_of_direct_absorption_at_10_per_μm_eV": 1.97, "direct_absorption_at_589_nm_per_μm": 16, "efficiency_of_an_ideal_solar_cell_0.5_μm_thick_by_direct_absorption_percent": 24.4}, "structure": {"cell": {"a": 13.925, "b": 4.596, "c": 20.345}, "sites": [["Ba", "4c", 0.0509, 0.25, 0.1337], ["Ba", "4c", 0.4268, 0.25, 0.1251], ["In", "4c", 0.3228, 0.25, 0.8178], ["Sb", "4c", 0.2683, 0.25, 0.4655], ["Te", "4c", 0.092, 0.25, 0.9628], ["Te", "4c", 0.2595, 0.25, 0.6055], ["Te", "4c", 0.2904, 0.25, 0.2936], ["Te", "4c", 0.3965, 0.25, 0.9487], ["Te", "4c", 0.4992, 0.25, 0.7554]], "relaxed_in": "r²SCAN+rVV10", "starting_structure": "a measured one from the Crystallography Open Database"}, "ground_state": {"method": "r²SCAN+rVV10", "program": "dft", "energy_above_hull_meV_per_atom": 0, "magnetic_order": "none"}, "notes_on_the_results": {"notes": ["Every transition is moved up by 0.33 eV, which makes the least direct gap 1.38 eV, as in HSE06. The band gap in HSE06 is 1.23 eV, and without phonons nothing is absorbed between the two.", "The transition across r²SCAN+rVV10's least direct gap, at Γ, is weak: its Kane energy 2|p|²/m is 0.68 eV, as a mean over polarisations (0.00 along a, 0.00 along b and 2.0 along c). The first transition at that point whose mean Kane energy is 1 eV or more lies 0.23 eV higher.", "Some polarisation reaches 1 per μm at 1.44 eV, and at 1.63 eV all of them do, a spread of 0.19 eV. By axis, it is first reached at 1.57 eV along a, 1.63 eV along b and 1.44 eV along c.", "Up to 8 eV, the mean ε₂, smoothed, has a peak of 15 at 3.1 eV.", "Light of 589 nm lies above the direct gap, so the index there is the real part of a complex one, which we haven't tested and which can change fast with the wavelength. The mean index doesn't rise from 656 nm to 486, where it is 4.00 and 3.75, so it has no Abbe number.", "Sunlight (AM1.5G) offers 38.5 mA/cm² above the band gap of 1.23 eV, of which a film 500 nm thick on a mirror, with no reflection at its front, absorbs 28.6 by direct transitions. With only the radiative loss of a perfect absorber with that gap, a film's efficiency would be 24.4%.", "Spin–orbit coupling, which is left out, narrows the least direct gap by 0.14 eV, and may move the onsets by as much."]}, "run_times": {"this_property": ["HSE06 single point with band energies (36 atoms, 4 k-points, bands at 7 k-points): 2.4 min on 32 vCPUs (AMD EPYC).", "r²SCAN+rVV10 single point with independent-particle optics, 2 runs (36 atoms, 24 k-points): 55 s (1 k-point for the optics, 100 empty bands) and 21 min (259 empty bands) on 16 vCPUs (AMD EPYC).", "Together these used 7.2 vCPU-hours."]}}